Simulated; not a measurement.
{"property": "XPS core-level shifts at a defect", "host": "wurtzite AlN", "formula": "AlN", "space_group": "P6_3mc", "defect": "Ti on a site of Al", "symbol": "Ti_Al(+1)", "charge": 1, "series": ["Core-level shifts of the host's atoms around a guest on a site of Al in wurtzite AlN"], "method": "Every value is calculated by DFT, and not measured, in the plane-wave PAW program VASP 6.6.1. The cell has 160 sites, on a lattice from r²SCAN in our DFT code, with one mean-value k-point, a cutoff of 410 eV and the PAW files Al_GW, N and Ti_sv. The start is the lowest state of this charge in an earlier search of many sites, shapes and spins, in r²SCAN and HSE06. Its relaxation is in the meta-GGA r²SCAN, as a closed shell. That state's bonds, charges and core levels are used to choose at most three atoms, within 5.5 Å of the defect. On that structure, r²SCAN, the screened hybrid HSE06 and the GGA PBEsol give each one's binding energy as the difference of two total energies (ΔSCF), without and with a whole core hole. Its electron leaves the cell, the valence electrons relax, and the atoms and the other core electrons are held. The hole has no spin, and there is no spin–orbit coupling. Such an energy holds a constant of the PAW file, so only its shift is given, from a reference in the same supercell. Our own code aligns each cell with the perfect one by its far atoms' core levels, and takes out the potential of a charged defect's images, as Kumagai and Oba's point charges (Phys. Rev. B 89, 195205) in the crystal's calculated static permittivity. Bader charges are from critic2, with the smooth valence density summed in the whole density's basins, so they can differ from all-electron ones. The warm-ups start from neutral atoms' density, which in a charged cell draws a harmless warning from VASP's mixer (BRMIX).", "definitions": "A positive shift is to a higher binding energy. It's that between two peaks of one sample, with one Fermi level, in the limit of few defects. A defect that moves the Fermi level also moves all the peaks together, which isn't counted. A charged defect's own potential is counted, with no screening by free carriers or by a nearby defect of the other sign. The initial-state part is from the Kohn–Sham core level in the ground state, and the screening part is the rest, which is negative where the electrons screen the hole better than at the reference. The final state is the one that an SCF with a closed shell reached, and there are no satellites, widths or intensities. Few atoms lie beside a dilute defect, so a shift doesn't show that its peak could be seen. A small v is a vacancy.", "lab_check": "This method missed its lab check, whose mark was a mean miss of 25%. On 36 shifts of a host's atom with one or two known bonds changed, r²SCAN's mean miss was 0.63 eV, or 56% of the measured shifts' mean size (59% in HSE06 and 52% in PBEsol). Of the 34 that were measured at 0.3 eV or more, it gave 33 the right sign and 1 almost no shift, but it gave the smaller shift of Si–H in silicon the wrong sign. All are lines of O, C, Si, Ge or As, so no metal's line was checked, and none was measured at a lone defect in a bulk crystal. They are of the same bond at a surface, at an interface or in a film, where its strain, screening and charge differ. Our shift was too large in 13 of the 14 where our defect was charged (mostly O–H), and too small in 15 of the 22 where it was neutral. On 6 shifts between two forms of a guest, mostly in heavily doped or implanted samples, r²SCAN's mean miss was 2.55 eV (89%), with every sign right. Most of that miss is from two shifts in SiO₂ between forms of opposite charge, which it made about 2.5 times too large.", "known_error": "In our tests in r²SCAN, a cell about twice as large moved 35 shifts at 16 charged defects by a mean 0.02 eV (1.5% of their mean size) and at most 0.08, and 12 shifts at 6 neutral ones by a mean 0.04 eV (6%) and at most 0.15, at a deep defect in silicon. A cutoff of 600 eV with harder PAW files for the light elements moved 20 shifts by a mean 0.01 eV (0.7%). Like atoms' core levels in the perfect cells differ by up to 0.04 eV, and mostly by under 0.01, so a shift of under 0.1 eV means little. Searching 61 defects again, with three times the random moves, found a lower state at 7 of their 183 stable charges (4%).", "notes": ["Ti's own line isn't given, as this defect is the reference for Ti's other forms in this crystal.", "In our tests on a few gas molecules, the frozen core of this PAW file for Al put two Al 2p shifts a mean 0.15 eV (12%) off all-electron ΔSCF's in PySCF."], "lines": [{"line": "N 1s", "atom": "N2", "which": "the N whose bonds the defect changes most, or one of several such, which is on or near a site of its own, 1.9 Å from the nearest part of the defect", "neighbours_in_r²SCAN": "3 Al at 1.91 to 1.93 Å and 1 Ti at 1.92 Å", "Bader_charge_in_r²SCAN_e": -2.12, "against": "the line of N in the perfect crystal", "shift_eV": {"r²SCAN": 0.74, "HSE06": 0.77, "PBEsol": 0.72}, "agreement_between_methods": "The three methods agree on the sign. They span 0.05 eV, or 7% of their mean size.", "parts_in_r²SCAN_eV": {"initial_state": 1.06, "screening": -0.32}, "alignment_and_images_included_in_r²SCAN_eV": 0.44, "reference_sites_in_r²SCAN": [{"neighbours": "4 Al at 1.89 to 1.90 Å", "Bader_charge_e": -2.4}]}, {"line": "Al 2p", "atom": "Al10", "which": "of the Al at and around the defect, the one with the largest initial-state shift, which is on or near a site of its own, 3.1 Å from the nearest part of the defect", "neighbours_in_r²SCAN": "4 N at 1.88 to 1.92 Å", "Bader_charge_in_r²SCAN_e": 2.4, "against": "the line of Al in the perfect crystal", "shift_eV": {"r²SCAN": 0.57, "HSE06": 0.58, "PBEsol": 0.55}, "agreement_between_methods": "The three methods agree on the sign. They span 0.03 eV, or 5% of their mean size.", "parts_in_r²SCAN_eV": {"initial_state": 0.6, "screening": -0.03}, "alignment_and_images_included_in_r²SCAN_eV": 0.42, "reference_sites_in_r²SCAN": [{"neighbours": "4 N at 1.89 to 1.90 Å", "Bader_charge_e": 2.4}]}], "structure_in_r²SCAN": {"shape": "One Ti lies on a 4-fold site of Al, with 4 N at 1.92 to 1.93 Å.", "largest_force_eV_per_Å": 0.03, "nearest_and_most_shifted_atoms": {"columns": "atom, x, y and z (Å from the defect's middle), Bader charge (e), and initial-state shift (eV; Al 2p and N 1s) from its own site in the perfect crystal, or for one of the defect's own atoms from its reference", "rows": ["Ti1 0.000 0.000 0.000 +2.00 –", "N2 -1.588 -0.917 -0.558 -2.12 +1.06", "N3 1.588 -0.917 -0.558 -2.12 +1.06", "N4 0.000 1.835 -0.558 -2.13 +1.05", "N5 0.000 -0.001 1.931 -2.13 +1.14", "N6 0.000 -0.001 -3.008 -2.40 +0.66", "Al7 0.000 1.814 -2.487 +2.40 +0.59", "Al8 -1.571 -0.908 -2.488 +2.40 +0.59", "Al9 1.571 -0.908 -2.488 +2.40 +0.59", "Al10 -1.579 -0.912 2.545 +2.40 +0.60", "Al11 1.580 -0.913 2.544 +2.40 +0.60", "Al12 0.000 1.825 2.544 +2.40 +0.59", "Al13 -3.146 0.011 0.050 +2.40 +0.56", "Al14 3.146 0.011 0.050 +2.40 +0.56", "Al15 1.584 2.721 0.051 +2.40 +0.56", "Al16 -1.564 -2.732 0.051 +2.40 +0.56"]}, "primitive_cell_Å": ["3.1071 0.0000 0.0000", "-1.5536 2.6908 0.0000", "0.0000 0.0000 4.9789"], "supercell_matrix": [[-4, 0, 0], [1, -2, 2], [2, 5, 0]], "nearest_image_Å": 12.4}, "run_times": ["r²SCAN relaxation in VASP, with core levels and a triplet's single point (160 atoms): 443 s on 16 vCPUs (AMD EPYC).", "r²SCAN relaxation of the perfect cell in VASP, with core levels (160 atoms): 205 s on 16 vCPUs (AMD EPYC).", "r²SCAN single point in VASP, and its Bader charges in critic2, 2 runs (160 atoms): 201 to 245 s each on 16 vCPUs (AMD EPYC).", "r²SCAN single points without a core hole and with each, in VASP, from a semilocal warm-up, 3 runs (160 atoms): 252 to 451 s each on 16 vCPUs (AMD EPYC).", "HSE06 single point without a core hole, in VASP, from a semilocal warm-up, 2 runs (160 atoms): 538 to 627 s each on 16 vCPUs (Intel Xeon).", "HSE06 single point with a core hole, in VASP, from a semilocal warm-up, 4 runs (160 atoms): 383 to 743 s each on 16 vCPUs (AMD EPYC, Intel Xeon).", "PBEsol single points without a core hole and with each, in VASP, from a semilocal warm-up, 3 runs (160 atoms): 89 to 191 s each on 16 vCPUs (AMD EPYC, Intel Xeon).", "PBEsol single point without a core hole, in VASP, from a semilocal warm-up (160 atoms): 59 s on 16 vCPUs (Intel Xeon)."]}